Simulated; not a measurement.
{"formula": "Zn3(PO4)2", "space_group": "P2_1/c", "property": "electronic permittivity and Born charges", "method": {"name": "HSE06 perturbation theory, with the ions held, on the structure from r²SCAN", "program": "dft", "known_error": "In our tests of HSE06 on 19 crystals without moments, the electronic permittivity was typically 2% from the measured one, and at worst 35% too low."}, "notes": ["The indices and the reflectance, at normal incidence, hold well below the gap and above the vibrations, and the polarisability is by Clausius and Mossotti's relation. A single permittivity is a mean over directions, and the single index and the reflectance follow from the mean electronic permittivity. The principal indices are listed lowest first, and the birefringence is their spread.", "Tensors have x along a and y in the plane of a and b, and a Born tensor is that of the atom at its site's listed position, with a row for each direction of the field. An element's sites are numbered in the structure's order.", "The structure's stability wasn't tested in HSE06.", "The remaining notes are on the crystal's structure and ground state.", "The gap in r²SCAN is typically 20 to 30% too narrow, by our tests."], "structure": {"cell": {"a": 5.042, "b": 8.426, "c": 8.656, "beta": 119.97}, "sites": [["Zn", "2a", 0, 0, 0], ["Zn", "4e", 0.0419, 0.1386, 0.6187], ["P", "4e", 0.3367, 0.6912, 0.3046], ["O", "4e", 0.184, 0.6425, 0.7487], ["O", "4e", 0.1923, 0.5794, 0.1411], ["O", "4e", 0.2753, 0.6315, 0.4503], ["O", "4e", 0.3167, 0.1976, 0.1261]], "relaxed_in": "r²SCAN", "starting_structure": "a calculated one from the Materials Project"}, "values": {"electronic_permittivity": 2.7, "refractive_index": 1.64, "principal_refractive_indices": [1.618, 1.653, 1.66], "birefringence": 0.043, "reflectance_below_the_gap": 0.059, "electronic_polarisability_Å3_per_formula_unit": 13.8, "electronic_permittivity_tensor": [[2.74, 0, -0.04], [0, 2.73, 0], [-0.04, 0, 2.63]], "born_charges_e": [{"site": "Zn1", "mean": 2.49, "tensor": [[2.42, 0.12, 0.02], [-0.13, 2.69, -0.22], [-0.2, 0.18, 2.36]]}, {"site": "Zn2", "mean": 2.18, "tensor": [[2.18, 0.05, -0.17], [-0.22, 2.35, 0.03], [-0.1, 0.03, 2.02]]}, {"site": "P", "mean": 3.54, "tensor": [[3.89, -0.17, 0.01], [-0.05, 3.25, 0.21], [0.13, 0.16, 3.49]]}, {"site": "O1", "mean": -1.7, "tensor": [[-1.58, -0.41, 0.11], [-0.47, -2.03, -0.44], [0.15, -0.41, -1.47]]}, {"site": "O2", "mean": -1.77, "tensor": [[-1.06, -0.12, -0.03], [-0.2, -1.97, -0.55], [-0.06, -0.56, -2.3]]}, {"site": "O3", "mean": -1.72, "tensor": [[-1.97, -0.23, 0.62], [-0.24, -1.5, 0.31], [0.58, 0.35, -1.69]]}, {"site": "O4", "mean": -1.78, "tensor": [[-2.68, 0.11, -0.55], [0.2, -1.44, -0.04], [-0.59, -0.09, -1.24]]}]}, "ground_state": {"method": "r²SCAN", "program": "dft", "energy_above_hull_meV_per_atom": 0, "magnetic_order": "none"}, "run_times": {"this_property": ["HSE06 single point (26 atoms, 8 k-points): 14 s on 16 vCPUs (AMD EPYC).", "HSE06 DFPT permittivity and Born charges with their ground state (26 atoms, 8 k-points): 5.5 min on 16 vCPUs (AMD EPYC).", "Together these used 92 vCPU-minutes."]}}